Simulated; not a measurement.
{"material": "amorphous Ge₁₄Sb₁₄Se₇₂", "family": "selector and phase-change alloys", "design": {"base": "Se", "second": "Ge", "second_percent": 14, "third": "Sb", "third_percent": 14, "fourth": null, "fourth_percent": 0}, "nominal_atomic_percent": {"Ge": 14.0, "Sb": 14.0, "Se": 72.0}, "method": "One cell of this glass, which learned potentials quenched from the melt and DFT then relaxed. One cell's values scatter about the glass's. The melts were cooled under a load, which was chosen to bring six trial glasses near their measured densities. So fast a quench leaves more disorder than a real glass has, and the composition may really crystallise or unmix. VASP then calculated the cells in r²SCAN+rVV10 at one k-point, without spin. A cell counts as relaxed if no force is over 0.15 eV/Å. A learned potential proposes how the ions follow a strain or a field, and directions in which it slides are pinned. That can leave one cell's modulus a fifth too high. The moduli are Voigt's averages, an upper bound. Neighbours are counted within 0.4 Å of the sum of their covalent radii but not across four-membered rings, and their means are over the atoms. The mean bond length averages each kind of bond's median. The formation energy is from the elements' crystals and molecules, whose runs had their own cutoff and k-meshes, with no correction. The electrons' responses are plain r²SCAN's. The spectrum is of independent electrons on a finer mesh, with the empty bands raised by HSE06's shift. Tauc's line is fitted where α is 100,000 to 400,000 per cm. The index is at 1550 nm, from that spectrum alone. The index leaves out the defects' absorption, below the Tauc gap or under 0.25 eV in r²SCAN. A nearly gapless cell's index can be a fifth from the others'.", "check_against_measurements": {"summary": "Against measurements on chalcogenide films and glasses, this method's mean error, and its root-mean-square error in a change, were: density 3% low and 4% (32 cases, and 1 with no value); Young's modulus 14% low and 20% (32 cases); index 7% high and 11% (18 cases); dielectric constant κ 4% high and 24% (8 cases, and 2 with no value); Tauc gap 22% low and 29% (27 cases). Over amorphous materials of all sorts, they were 1% high and 2% for 50 bond lengths, and 1% high and 13% for 53 coordination numbers. Between like materials the Tauc gap did no better than predicting no change. There were too few cases to judge dielectric constant κ. No formation energy or thermal conductivity was compared.", "properties": {"density": {"bar": "met", "least_change_taken_as_resolved": "10%"}, "Young's modulus": {"bar": "missed, with an error in a change of 20%, against a bar of 13% and 44% for predicting no change", "least_change_taken_as_resolved": "22%"}, "refractive index": {"bar": "missed, with an error in a change of 11%, against a bar of 3.5% and 22% for predicting no change", "least_change_taken_as_resolved": "13%"}, "mean bond length": {"bar": "missed, with an error in a change of 2.7% among films, against a bar of 2% and 22% for predicting no change", "least_change_taken_as_resolved": "4%"}, "mean coordination number": {"bar": "missed, with an error in a change of 13% (15% among films), against a bar of 10% and 69% for predicting no change", "least_change_taken_as_resolved": "17%"}}, "failed": {"Tauc gap, between like materials": "an error in a change of 29%, against a bar of 9% and 24% for predicting no change"}}, "atoms_in_the_cell": {"Ge": 14, "Sb": 14, "Se": 72}, "density_g_per_cm3": 4.588, "youngs_modulus_gpa": 18.64, "mean_coordination": 2.46, "mean_bond_length_angstrom": 2.464, "formation_energy_ev_per_atom": -0.132, "static_dielectric_constant": 13.084, "refractive_index": 2.786, "tauc_gap_ev": 1.546, "bulk_modulus_gpa": 13.582, "shear_modulus_gpa": 7.331, "electronic_dielectric_constant": 7.913, "hse06_gap_between_levels_at_gamma_ev": 0.933, "failures": [], "structure_from_the_learned_potential": {"cubic_cell_side_angstrom": 14.48, "positions_angstrom": {"Ge": [[2.652, 5.572, 11.364], [0.618, 3.966, 14.253], [9.154, 3.076, 2.097], [8.92, 0.538, 4.423], [6.223, 7.527, 6.579], [6.265, 12.647, 11.316], [4.983, 8.604, 2.943], [3.703, 5.634, 4.528], [0.836, 4.784, 4.867], [10.43, 11.722, 3.483], [13.883, 0.538, 13.215], [14.462, 2.101, 7.188], [0.861, 11.632, 13.89], [11.261, 10.806, 9.923]], "Sb": [[12.625, 9.918, 1.173], [12.121, 9.715, 6.311], [11.829, 3.222, 12.828], [9.306, 6.387, 2.466], [5.788, 13.086, 3.98], [3.503, 11.406, 1.495], [7.98, 9.963, 10.371], [8.321, 4.776, 13.4], [6.032, 6.418, 10.282], [12.369, 14.216, 5.601], [11.213, 7.451, 9.046], [3.484, 2.148, 9.487], [3.521, 13.947, 6.668], [4.106, 4.303, 0.178]], "Se": [[12.288, 1.738, 8.117], [13.587, 12.558, 7.269], [8.806, 9.563, 0.901], [12.502, 5.242, 9.624], [5.075, 5.443, 6.418], [13.068, 9.295, 9.546], [4.33, 6.911, 12.302], [4.555, 1.888, 7.171], [9.591, 11.751, 1.214], [10.682, 4.336, 10.806], [3.594, 11.462, 9.214], [8.498, 6.761, 6.49], [0.222, 4.434, 7.127], [4.029, 13.29, 10.593], [0.832, 11.452, 6.123], [8.376, 4.348, 3.909], [7.497, 6.641, 0.557], [0.064, 1.11, 5.029], [7.745, 12.569, 9.541], [9.02, 12.727, 5.11], [10.795, 8.291, 0.261], [9.116, 1.784, 6.469], [3.368, 14.067, 4.068], [1.19, 0.993, 8.91], [0.82, 12.187, 1.663], [7.078, 14.339, 12.777], [5.045, 6.176, 2.646], [1.773, 6.959, 4.921], [1.604, 10.467, 10.111], [3.697, 2.103, 1.54], [7.574, 2.696, 0.401], [5.814, 13.727, 0.174], [2.912, 10.498, 13.616], [10.727, 13.968, 11.725], [14.177, 7.862, 1.646], [10.529, 9.466, 4.188], [13.393, 5.269, 13.332], [5.786, 12.7, 6.542], [1.871, 8.212, 9.417], [12.891, 6.878, 3.389], [14.309, 9.828, 4.738], [6.683, 1.051, 3.886], [6.167, 10.51, 12.239], [10.732, 4.617, 1.169], [7.094, 3.561, 8.364], [3.788, 0.387, 14.408], [7.926, 7.363, 11.698], [11.095, 2.98, 6.47], [12.081, 7.135, 6.63], [13.606, 2.0, 11.397], [2.389, 3.448, 12.619], [10.111, 10.272, 11.878], [0.735, 6.971, 11.082], [8.564, 5.636, 8.513], [13.536, 10.234, 13.235], [2.738, 3.473, 4.307], [9.858, 10.311, 8.061], [1.066, 13.547, 12.442], [10.412, 1.122, 2.681], [1.924, 5.419, 1.08], [5.633, 8.612, 8.579], [12.518, 12.852, 3.367], [6.148, 3.857, 11.975], [13.458, 4.616, 3.349], [3.182, 4.757, 9.197], [12.136, 13.051, 10.101], [11.842, 13.901, 13.798], [7.457, 2.59, 10.406], [5.823, 9.756, 1.127], [6.437, 9.072, 4.789], [14.458, 1.866, 0.694], [2.813, 9.488, 3.147]]}}, "structure_relaxed_by_dft": {"cubic_cell_side_angstrom": 14.491, "positions_angstrom": {"Ge": [[2.707, 5.636, 11.329], [0.64, 4.069, 14.273], [9.254, 2.9, 2.221], [8.87, 0.383, 4.536], [6.414, 7.716, 6.502], [6.057, 12.691, 11.2], [4.989, 8.717, 2.94], [3.799, 5.687, 4.551], [0.932, 4.67, 4.814], [10.394, 11.622, 3.582], [13.905, 0.612, 13.203], [14.432, 2.125, 7.215], [0.785, 11.637, 13.896], [11.178, 10.805, 10.144]], "Sb": [[12.643, 9.849, 1.254], [12.122, 9.829, 6.327], [11.907, 3.309, 12.83], [9.272, 6.294, 2.395], [5.657, 13.043, 3.908], [3.466, 11.465, 1.448], [7.926, 10.047, 10.445], [8.515, 4.358, 13.518], [6.077, 6.537, 10.19], [12.342, 14.152, 5.816], [11.267, 7.406, 9.133], [3.498, 2.142, 9.52], [3.396, 14.042, 6.58], [4.118, 4.347, 0.174]], "Se": [[12.254, 1.812, 8.192], [13.969, 12.713, 7.334], [8.79, 9.532, 0.898], [12.521, 5.138, 9.491], [5.135, 5.704, 6.498], [12.973, 9.3, 9.889], [4.364, 7.07, 12.172], [4.604, 1.859, 7.225], [9.586, 11.696, 1.302], [10.723, 4.348, 10.786], [3.513, 11.583, 8.974], [8.648, 6.851, 6.454], [0.369, 4.428, 7.1], [3.859, 13.352, 10.494], [0.831, 11.836, 5.626], [8.338, 4.251, 3.896], [7.543, 6.355, 0.389], [14.379, 1.163, 5.035], [7.554, 12.487, 9.418], [8.895, 12.559, 5.179], [10.802, 8.224, 0.325], [9.044, 1.639, 6.581], [3.309, 14.165, 3.957], [1.196, 1.005, 8.914], [0.791, 12.271, 1.649], [7.031, 14.244, 12.714], [5.113, 6.3, 2.677], [1.772, 6.884, 4.812], [1.516, 10.436, 9.589], [3.752, 2.112, 1.499], [7.73, 2.354, 0.482], [5.657, 13.663, 0.044], [2.827, 10.457, 13.638], [10.793, 14.193, 11.583], [14.228, 7.84, 1.745], [10.618, 9.342, 4.188], [13.414, 5.381, 13.364], [5.615, 12.696, 6.466], [1.69, 8.113, 9.217], [13.012, 6.81, 3.527], [0.114, 9.585, 5.624], [6.689, 0.966, 3.865], [5.915, 10.49, 12.038], [10.793, 4.473, 1.259], [7.029, 3.676, 8.336], [3.698, 0.435, 14.334], [8.006, 7.633, 11.537], [10.936, 2.97, 6.571], [12.233, 7.27, 6.728], [13.708, 2.115, 11.399], [2.423, 3.535, 12.646], [9.883, 10.568, 12.078], [0.747, 6.964, 11.067], [8.617, 5.677, 8.455], [13.515, 10.157, 13.311], [2.965, 3.477, 4.336], [9.707, 10.058, 8.374], [0.982, 13.535, 12.412], [10.502, 0.97, 2.907], [1.97, 5.478, 1.125], [5.826, 8.769, 8.572], [12.546, 12.628, 3.662], [6.327, 3.949, 11.998], [13.503, 4.531, 3.372], [3.256, 4.752, 9.211], [12.093, 13.022, 10.031], [11.804, 14.008, 13.69], [7.462, 2.627, 10.324], [5.786, 9.733, 1.034], [6.589, 9.22, 4.679], [14.459, 1.945, 0.679], [2.833, 9.628, 3.224]]}}, "run_times": ["melt and quench on a learned NEP in LAMMPS, and an anneal on PET-MAD-S 1.6, 6 runs (100 atoms): 978 to 1,119 s each on 4 vCPUs (AMD EPYC).", "r²SCAN+rVV10 relaxation in VASP, 6 runs (100 atoms): 498 to 1,251 s each on 16 vCPUs (AMD EPYC, Intel Xeon).", "r²SCAN response to a field in VASP, 3 runs (100 atoms): 1,765 to 2,193 s each on 16 vCPUs (AMD EPYC, Intel Xeon).", "r²SCAN+rVV10 force constants in VASP, 3 runs (100 atoms): 577 to 832 s each on 16 vCPUs (Intel Xeon).", "r²SCAN+rVV10 elastic constants in VASP, 6 runs (100 atoms): 738 to 1,362 s each on 16 vCPUs (AMD EPYC, Intel Xeon).", "HSE06 levels in VASP, 4 runs (100 atoms): 181 to 377 s each on 16 vCPUs (AMD EPYC).", "r²SCAN optical spectrum in VASP, 4 runs (100 atoms): 554 to 962 s each on 16 vCPUs (AMD EPYC, Intel Xeon).", "r²SCAN response to a field in VASP, with no result: 103 s on 16 vCPUs (Intel Xeon)."]}